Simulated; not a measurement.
{"formula": "Ba4Au3", "space_group": "R-3m", "property": "Bader charges", "method": {"name": "r²SCAN, with Bader's analysis of the density", "program": "our DFT code", "known_error": "In our tests on over 100 crystals, our DFT code's and VASP's mean charges of an element differed by 0.01 e in the median, and by about 0.3 e at most, in perchlorates, where our DFT code's match a calculation with all the electrons."}, "notes": ["Sites are numbered by element in the order of the structure's list, and are given only where an element's atoms differ by 0.05 e or more.", "A Bader charge is not an oxidation state: in a salt it's usually smaller, and in an alloy it also counts how the atoms share the space.", "Our own script averages the atoms' charges, and gives any maximum of the density on a bond between two like atoms of a non-metal or metalloid to those atoms.", "Electrons between the atoms, as in an electride, count as an atom's unless the density has a maximum there.", "The values leave out spin–orbit coupling."], "structure": {"cell": {"a": 5.624, "c": 27.855}, "sites": [["Ba", "6c", 0, 0, 0.1223], ["Ba", "6c", 0, 0, 0.3725], ["Au", "3a", 0, 0, 0], ["Au", "6c", 0, 0, 0.2456]], "relaxed_in": "r²SCAN", "starting_structure": "a calculated one from the Alexandria database"}, "values": {"mean_charges_e": {"Ba": 1.13, "Au": -1.51}, "charges_of_unlike_sites_e": {"Au1": -1.37, "Au2": -1.58}, "mean_basin_volumes_Å3": {"Ba": 31.6, "Au": 42.6}}, "ground_state": {"method": "r²SCAN", "program": "our DFT code", "energy_above_hull_meV_per_atom": 20, "magnetic_order": "none"}, "run_times": {"this_property": ["Our DFT code, r²SCAN single point with Bader charges (7 atoms, 392 k-points): 26 s on 4 vCPUs (AMD EPYC)."]}}